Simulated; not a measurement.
{"formula": "LaOs2", "space_group": "Fd-3m", "property": "orbital make-up of the electronic states", "method": {"name": "r²SCAN, with Löwdin's projections of the states", "program": "our DFT code", "known_error": "In our tests on 61 crystals, our DFT code and VASP agreed within 0.05 eV on a centre and 1 point on a share nine times in ten, but another choice of orbitals often changes a share by 10 to 60% of itself, and typically moves a centre by 0.1 eV, or by 0.3 for an early metal's d and 0.7 for a metal's p."}, "notes": ["Our DFT code projects the states on free atoms' orbitals, made orthogonal by Löwdin's method, and our own script averages over energy, so counts and shares are approximate.", "A shell's centre is the mean energy of the middle 80% of its filled states, over all its element's atoms, and its marks are the means around their 10% and 90% points. Its count includes its share of the bonds, so a formally empty shell has one too.", "Energies are from the Fermi level, and states are counted down to −12 eV, or −17 for La 5d. A shell may have gaps between its marks, so its centre is a mean and needn't be a level. Weight in a distant band can pull a mark far out, and the centre too.", "Densities of states are of both spins, and are converged to about 5%, except beside narrow peaks and in dips. Those at the Fermi level are averaged over about 0.1 eV, so beside a steep edge they take in its tail.", "The rest of the states lies in shells that aren't named, such as most elements' outer s, or in no orbital, as between the atoms. Most metals' empty p shells aren't projected on, so their neighbours' counts and shares take in part of that weight.", "The d shell of La is wide enough to take in part of the neighbours' states, so its weight in the filled states and at the Fermi level can be too high.", "The f shell of La is empty in the free atom, so its count is mixed in from other states, and its weight in the filled states and at the Fermi level depends much on the projection.", "These states are calculated without spin–orbit coupling, which would split Os 5d.", "The remaining notes are on the crystal's structure and ground state.", "A real form can lie above another if it is made at high pressure or temperature. DFT can also misrank two forms, as r²SCAN puts rutile above anatase, and hcp Co above bcc."], "caution": "The crystal's structure or ground state is in some doubt; see the notes after the results.", "structure": {"origin_choice": 2, "cell": {"a": 7.723}, "sites": [["La", "8a", 0.125, 0.125, 0.125], ["Os", "16d", 0.5, 0.5, 0.5]], "relaxed_in": "r²SCAN", "starting_structure": "a measured one from the Crystallography Open Database"}, "values": {"filled_shells": {"La 5d": {"electrons_per_atom": 2.3, "centre_eV": -2.7, "lower_mark_eV": -6.5, "upper_mark_eV": -0.6}, "La 4f": {"electrons_per_atom": 0.3, "centre_eV": -1.58, "lower_mark_eV": -3.9, "upper_mark_eV": -0.2}, "Os 5d": {"electrons_per_atom": 6.9, "centre_eV": -2.45, "lower_mark_eV": -4.6, "upper_mark_eV": -0.4}}, "states_at_the_fermi_level_per_eV_per_atom": 1.07, "mean_states_per_eV_per_atom_in_ranges_from_the_fermi_level": {"−1.5 to 0 eV": 1.18, "−0.3 to 0 eV": 1.7, "0 to 0.3 eV": 0.75, "0 to 1.5 eV": 0.79}, "shares_at_the_fermi_level_percent": {"Os 5d": 83, "La 5d": 8, "La 4f": 3, "the rest": 6}, "states_at_the_fermi_level_per_eV_per_atom_of_its_element": {"La 5d": 0.26, "La 4f": 0.11, "Os 5d": 1.33}}, "ground_state": {"method": "r²SCAN", "program": "our DFT code", "energy_above_hull_meV_per_atom": 87, "magnetic_order": "none"}, "notes_on_the_results": {"notes": ["Within 1.5 eV of the Fermi level the density of states, per eV and atom and averaged over about 0.1 eV, is highest (1.91) at −0.25 eV. It stays above half of that from −0.53 to +0.08 eV. Within 1.5 eV of the Fermi level it is lowest (0.46) at +0.30 eV.", "The remaining notes are on the crystal's structure and ground state.", "Another structure of this formula, one from the Materials Project in space group P6_3/mmc, lies 32 meV per atom below the crystal."]}, "run_times": {"this_property": ["Our DFT code, r²SCAN single point with density of states (6 atoms, 8×8×8 k-mesh, 15×15×15 k-mesh for the density of states): 14 s on 4 vCPUs (AMD EPYC)."]}}